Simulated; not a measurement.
{"formula": "BaAcAlSe4", "space_group": "P2_1/m", "property": "electric field gradients and quadrupole couplings", "method": {"name": "r²SCAN+rVV10", "program": "dft", "known_error": "In our tests on 74 crystals, 83 quadrupole couplings of various elements lay typically 10% from the measured ones, and within 25% four times in five, though small ones can be far off."}, "notes": ["The gradients are for atoms at rest. Vzz is the tensor's principal value of largest size. A coupling is the size of eQVzz/h, for the isotope's tabulated quadrupole moment Q (Stone, IAEA, INDC(NDS)-0833, 2021). A site's number counts its element's sites in the structure's order.", "We haven't compared a gradient at Ac with measurement, so the known error doesn't cover it.", "The values leave out spin–orbit coupling.", "The remaining notes are on the crystal's structure and ground state.", "The gap in r²SCAN+rVV10 is typically 20 to 30% too narrow, by our tests."], "caution": "Some of these results are doubtful; see the notes after them.", "values": {"sites": {"Ba": {"Vzz_1e21_V_per_m2": -4.4, "asymmetry": 0.39, "isotope": "137Ba", "quadrupole_coupling_size_MHz": 25.1, "highest_NQR_line_MHz": 12.9}, "Al": {"Vzz_1e21_V_per_m2": -0.5, "asymmetry": 0.3, "Vzz_axis": "along a", "isotope": "27Al", "quadrupole_coupling_size_MHz": 1.79, "highest_NQR_line_MHz": 0.527}, "Ac": {"Vzz_1e21_V_per_m2": -18.4, "asymmetry": 0.93}, "Se1": {"Vzz_1e21_V_per_m2": 9.55, "asymmetry": 0.3}, "Se2": {"Vzz_1e21_V_per_m2": 11.6, "asymmetry": 0.27}, "Se3": {"Vzz_1e21_V_per_m2": 6.8, "asymmetry": 0.49}}}, "structure": {"cell": {"a": 7.009, "b": 7.013, "c": 8.909, "beta": 108.11}, "sites": [["Ba", "2e", 0.233, 0.25, 0.4322], ["Al", "2e", 0.7196, 0.25, 0.8048], ["Ac", "2e", 0.2725, 0.25, 0.9459], ["Se", "2e", 0.9056, 0.25, 0.0778], ["Se", "2e", 0.915, 0.25, 0.6316], ["Se", "4f", 0.4917, 0.5084, 0.7537]], "relaxed_in": "r²SCAN+rVV10", "starting_structure": "a calculated one from the Alexandria database"}, "ground_state": {"method": "r²SCAN+rVV10", "program": "dft", "energy_above_hull_meV_per_atom": 8, "magnetic_order": "none"}, "notes_on_the_results": {"notes": ["By Löwdin's projections, Al's p orbital along the axis of Vzz holds 0.60 electrons, and the two across it 0.59 each on average. These counts move charge from anions to cations, so they compare only between sites with like neighbours, and to about 0.03 electron. In our tests an imbalance of under 0.2 electron followed the gradient poorly.", "Where the asymmetry is near 1, Vzz's sign and axis say little."]}, "run_times": {"this_property": ["r²SCAN+rVV10 single point with electric field gradients (14 atoms, 96 k-points): 29 s on 16 vCPUs (Intel Xeon).", "r²SCAN+rVV10 single point (14 atoms, 96 k-points): 35 s on 16 vCPUs (Intel Xeon).", "Together these used 17 vCPU-minutes."]}}